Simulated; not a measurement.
{"formula": "SrCaZnP2", "space_group": "Cmc2_1", "property": "point defect", "of": {"defect": "Pm on Ca's site"}, "method": {"name": "HSE06 supercell at one k-point, with the atoms held where r²SCAN left them after a search in PBEsol, and corrected for its size, with the 4f electrons of Pm held in the core, as many as Pm³⁺ has", "program": "VASP 6.6.1, with our DFT code for the band gap and the permittivities, and pydefect 0.10.1 for the correction", "known_error": "This sort of defect wasn't checked systematically, but donors' levels deeper than 0.1 eV were 0.3 eV from measured ones on average, and anion vacancies' 0.5 eV; any level at which the 4f shell of Pm gains or loses an electron is missing, and so is any charge that needs one."}, "notes": ["Charges from +1 to −1 were calculated, in a supercell of 50 atoms whose images lie 11.0 Å apart. There, at one mean-value k-point, away from Γ, VASP relaxed ten defect structures with PBEsol, and then, with r²SCAN, the best at each charge that the defect held. A relaxation stops, often at its first step in the second functional, once it is predicted to gain under 4 meV more in the first or 8 meV in the second, and that gain is counted. One that runs out of steps may have up to 50 meV left. The size correction (after Kumagai and Oba) uses a static permittivity of 15.1 to 17.3 by axis.", "Only the nearest neighbours are listed, so longer bonds may be left out.", "A shallow level's depth isn't the hybrid's own, since the model takes its mass and permittivity from the study in r²SCAN."], "caution": "Some of these results are doubtful; see the notes after them.", "values": {"host_band_gap_eV": 1.0, "stable_charges": [1, 0], "transition_levels": [{"charges": "+1/0", "above_valence_band_eV": 0.97, "below_conduction_band_eV": 0.03, "kind": "shallow donor"}]}, "structure": {"cell": {"a": 4.075, "b": 16.369, "c": 7.348}, "sites": [["Sr", "4a", 0, 0.0315, 0], ["Ca", "4a", 0, 0.2065, 0.33], ["Zn", "4a", 0, 0.3789, 0.1061], ["P", "4a", 0, 0.171, 0.7285], ["P", "4a", 0, 0.4235, 0.7988]], "relaxed_in": "r²SCAN", "starting_structure": "a calculated one, made by putting other elements into a structure from the Materials Project or the Crystallography Open Database and relaxing it with the learned potential PET-OMat"}, "ground_state": {"method": "r²SCAN", "program": "our DFT code", "energy_above_hull_meV_per_atom": 62, "magnetic_order": "none"}, "notes_on_the_results": {"notes": ["VASP then ran HSE06 on two of the defect's structures and on the perfect cell, with the atoms held. Those are the states that were stable in r²SCAN or might become so, and the hybrid hasn't tested any other charge. The valence-band top is the perfect cell's highest level, moved by r²SCAN's step from its k-point to the true top, and the gap of 1.0 eV is HSE06's by our DFT code.", "As the Fermi level rises through the gap, the defect's charge goes from +1 to 0. (+1/0) is shallow: no deeper state of its electron was found, and a hydrogen-like model with a calculated band mass of 0.54 free-electron masses binds it by roughly 0.029 eV. No negative state was found to be stable in the gap.", "Counting from the valence-band top, the study from r²SCAN's energies, in the same gap, has (+1/0) shallow, about 0.029 eV from the conduction-band bottom by a hydrogen-like model.", "At a charge of +1, it has 5 P at 2.88 to 2.95 Å and 3 Zn at 3.22 to 3.32 Å, where Ca had 5 P at 2.95 to 2.98 Å and 3 Zn at 3.20 to 3.27 Å.", "In HSE06 some of the charge is in a band at a charge of 0, so that state is left out.", "The 4f electrons of Pm are held in the core, so any band edge, level or trapping that they would bring is left out. At a charge of −1 the extra electrons spread widely from each of the search's usual starting structures that settled in PBEsol, whose conduction band lies too low. So four distorted starting structures were relaxed again at a k-point where that band lies 0.29 eV higher. None gave a settled structure with those electrons localised in the gap. A DX centre isn't ruled out.", "These further numbers aren't settled. A state at a charge of 0 isn't counted, since some of the charge is in a band. If it is counted, then by HSE06's own states, at +1 and 0, (+1/0) lies 0.14 eV inside the conduction band. The energy of so spread an electron depends on the cell. At its one k-point, the perfect crystal's lowest empty level lies 0.43 eV above the conduction-band bottom, and the electron gains up to 0.11 eV by exchange with itself.", "The remaining notes are on the crystal's structure and ground state.", "The crystal lies 62 meV per atom above another structure of this formula, one from OQMD in space group Cmc2_1 too but with its atoms arranged differently.", "At its size, the gap in r²SCAN is typically 20 to 40% too narrow, by our tests, and can be under half the real one."]}, "run_times": {"this_property": ["Our DFT code, r²SCAN single point (10 atoms, 48 k-points): 10 s on 4 vCPUs (AMD EPYC).", "Our DFT code, HSE06 single point with band energies (10 atoms, 80 k-points, bands at 2 k-points): 1.7 min on 16 vCPUs (AMD EPYC).", "Our DFT code, r²SCAN single point with band energies (10 atoms, 80 k-points, bands at 4 k-points): 14 s on 4 vCPUs (AMD EPYC).", "Our DFT code, r²SCAN DFPT Γ-point phonons, permittivity and Born charges with their ground state (10 atoms, 120 k-points, 630-point k-mesh for the density and further k-points of its own for the field's response): 1.8 min on 16 vCPUs (AMD EPYC).", "pydefect, finite-size charge corrections, 10 runs: 2 to 4 s each on 4 vCPUs, summing to 26 s.", "Its runs, timed or not, include those on the perfect crystal, and the semilocal search for the defect's structures."]}}